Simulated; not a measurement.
{"formula": "CsH2ClF8", "space_group": "P-1", "property": "effective masses", "method": {"name": "r²SCAN without spin–orbit coupling or phonons, as the bare bands' conductivity masses, averaged over each edge's carriers at 300 K", "program": "The DFT code and BoltzTraP2 26.3.1"}, "notes": ["A carrier's mass is the harmonic mean over directions.", "The distance to the next band is the least at one k-point, among the states within 0.1 eV of the edge.", "Values are capped at 50 mₑ. A heavier mass is only rough, and the interpolation's noise can make it far too light.", "Coordinates of k are in the reciprocal axes of the conventional cell.", "The remaining notes are on the crystal's structure and ground state.", "The gap of a halide in r²SCAN is typically 25 to 35% too narrow, by our tests."], "caution": "Some of these results are doubtful; see the notes after them.", "values": {"electron_mass_mₑ": 7.1, "electron_masses_by_direction_mₑ": {"at 6° from [1−10]": 2.7, "at 7° from [110]": 21, "normal to the ab plane": "over 50"}, "electron_density_of_states_mass_mₑ": 10, "effective_density_of_conduction_states_at_300_K_per_cm3": 7.9e+20, "conduction_bottom_at": "zone-boundary point k = (0.5, 0, 0.5)", "distance_to_the_next_conduction_band_eV": 0.68, "hole_mass_mₑ": 22, "hole_masses_by_direction_mₑ": {"at 11° from a": 16, "at 19° from [011]": 21, "at 12° from [01−1]": 41}, "hole_density_of_states_mass_mₑ": 20, "effective_density_of_valence_states_at_300_K_per_cm3": 2.3e+21, "valence_top_at": "zone-boundary point k = (0.5, 0, 0.5)", "distance_to_the_next_valence_band_eV": 1.37}, "structure": {"cell": {"a": 5.27, "b": 5.391, "c": 6.892, "alpha": 80.43, "beta": 82.34, "gamma": 84.63}, "sites": [["Cs", "1a", 0, 0, 0], ["H", "2i", 0.3914, 0.1839, 0.3072], ["Cl", "1g", 0, 0.5, 0.5], ["F", "2i", 0.0727, 0.5545, 0.7349], ["F", "2i", 0.2585, 0.6748, 0.3779], ["F", "2i", 0.2139, 0.2093, 0.521], ["F", "2i", 0.4621, 0.165, 0.1769]], "relaxed_in": "r²SCAN", "starting_structure": "a calculated one from the Alexandria database"}, "ground_state": {"method": "r²SCAN", "program": "dft", "energy_above_hull_meV_per_atom": 46, "magnetic_order": "none"}, "notes_on_the_results": {"notes": ["Electrons, whose edge lies at the zone-boundary point k = (0.5, 0, 0.5): 2.66 mₑ at 6° from [1−10], 21.4 at 7° from [110] and 570 normal to the ab plane, with a harmonic mean of 7.06. Their density-of-states mass, with all bands and valleys, is 10.0 mₑ. At the edge's own wavevector, the next band lies 0.76 eV higher. Among the states within 0.1 eV of the edge, that vertical distance falls to about 0.68 eV.", "The remaining notes are on the crystal's structure and ground state.", "The crystal's relaxation moved far from the starting structure."], "on_the_method": {"known_error": "We have no test on bands as narrow as its electrons' and holes', whose masses depend strongly on the functional, and whose real carriers often hop as small polarons."}}, "run_times": {"this_property": ["r²SCAN single point with band energies, 4 runs (12 atoms, 60 k-points): from 10 s (bands at 141 k-points) to 15 s (bands at 320 k-points) on 16 vCPUs (Intel Xeon), summing to 50 s.", "r²SCAN single point with band energies (12 atoms, 60 k-points, bands at 1 k-point): 12 s on 4 vCPUs (Intel Xeon).", "BoltzTraP2, band interpolation and Boltzmann transport (12 atoms, 2 bands, 402 irreducible k-points): 2 s on 4 vCPUs (AMD EPYC).", "Together these used 14 vCPU-minutes."]}}